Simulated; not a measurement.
{"formula": "Fe6CoIr", "space_group": "Cmmm", "property": "electric field gradients and quadrupole couplings", "method": {"name": "r²SCAN", "program": "dft", "known_error": "These runs use the DFT code's usual PAW data, as the ground state did."}, "notes": ["The gradients are for atoms at rest. Vzz is the tensor's principal value of largest size. A coupling is the size of eQVzz/h, for the isotope's tabulated quadrupole moment Q (Stone, IAEA, INDC(NDS)-0833, 2021). A site's number counts its element's sites in the structure's order.", "Spin–orbit coupling is left out, which can move the gradients at and beside Ir. In our tests it moved some heavy elements' by next to nothing, and Bi's in Bi₂Se₃ by over half.", "The gradients are those of the magnetic state, whose order, uneven filling of the orbitals or slight distortion can give a site a gradient or an asymmetry that the structure's symmetry forbids. Where it makes a site's atoms differ, the largest is given. An NQR line leaves out the hyperfine field of that order, which would split it.", "The remaining notes are on the crystal's structure and ground state.", "r²SCAN puts the magnetic metals Cr, Fe and Co too low in energy beside many of their compounds, so one that has been made can seem unstable, most of all where that element is among its competing phases.", "The magnetic orders were compared without spin–orbit coupling, which is strong on Ir, and can change which is lowest.", "r²SCAN can give a metal moments that are too large, or that the real one lacks, and can choose the wrong order."], "caution": "Some of these results are doubtful; see the notes after them.", "values": {"sites": {"Fe1": {"Vzz_1e21_V_per_m2": 2.45, "asymmetry": 0.12}, "Fe2": {"Vzz_1e21_V_per_m2": 0.99, "asymmetry": 0.77}, "Fe3": {"Vzz_1e21_V_per_m2": -0.72, "asymmetry": 0.13}, "Co": {"Vzz_1e21_V_per_m2": -0.82, "asymmetry": 0.61, "isotope": "59Co", "quadrupole_coupling_size_MHz": 8.38, "highest_NQR_line_MHz": 1.73}, "Ir": {"Vzz_1e21_V_per_m2": 4.45, "asymmetry": 0.6, "Vzz_axis": "along a", "isotope": "191Ir", "quadrupole_coupling_size_MHz": 87.9, "highest_NQR_line_MHz": 46.4}}}, "structure": {"cell": {"a": 5.774, "b": 8.211, "c": 4.094}, "sites": [["Fe", "4e", 0.25, 0.25, 0], ["Fe", "4h", 0.2388, 0, 0.5], ["Fe", "4j", 0, 0.2521, 0.5], ["Co", "2a", 0, 0, 0], ["Ir", "2b", 0.5, 0, 0]], "relaxed_in": "r²SCAN", "starting_structure": "a calculated one from the Alexandria database"}, "ground_state": {"method": "r²SCAN", "program": "dft", "energy_above_hull_meV_per_atom": 4, "magnetic_order": "ferromagnetic"}, "notes_on_the_results": {"notes": ["By Löwdin's projections in the DFT code, Ir's d orbitals hold 8.16 electrons, and dxy + dx²−y² − (dxz + dyz)/2 − dz² is +0.01, with z along the axis of Vzz. These counts move charge from anions to cations, so they compare only between sites with like neighbours, and to about 0.03 electron. A positive imbalance makes Vzz more positive, but uneven p orbitals, which aren't counted, often outweigh it.", "The gradient at Ir is less sure than the known error says.", "At Fe1, Fe2, Fe3 and Co, a coarser mesh of k-points may change the gradient by up to a quarter, or by 0.04 × 10²¹ V/m² where it is small."]}, "run_times": {"this_property": ["r²SCAN single point with electric field gradients (8 atoms, 3,920 k-points, spin-polarised): 2.5 min on 16 vCPUs (Intel Xeon).", "r²SCAN single point with electric field gradients on a coarser k-mesh as a check (8 atoms, 1,936 k-points, spin-polarised): 39 s on 16 vCPUs (Intel Xeon).", "r²SCAN single point (8 atoms, 864 k-points, spin-polarised): 39 s on 16 vCPUs (AMD EPYC).", "Together these used 60 vCPU-minutes."]}}